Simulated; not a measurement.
{"formula": "C14H13BrO4", "space_group": "P-1", "property": "refractive index and optical absorption", "method": {"name": "r²SCAN+rVV10 by independent particles, moved to HSE06's gap, without excitons, local fields, phonons or spin–orbit coupling", "program": "dft", "known_error": "In our tests on three crystals of molecules or rare-gas atoms the refractive index was 6 to 9% too high, partly because their relaxed cells are denser than the measured ones."}, "notes": ["Local fields, which are strong in a molecule or a molecular ion, would lower the index most along its bonds, and can halve the birefringence, though they hardly changed a carbonate's.", "The onsets rest on HSE06's gap, which is too narrow in such crystals, and leave out excitons, which lower a real edge and so take back much of that error, or reverse it. In our two tests, that gap lay 0.3 and 0.4 eV above the measured edge of absorption.", "Coordinates of k are in the reciprocal axes of the conventional cell.", "The remaining notes are on the crystal's structure and ground state.", "In a crystal of molecules, the gap in r²SCAN+rVV10 was typically 35 to 45% narrower than by G₀W₀ in our tests."], "values": {"refractive_index_at_long_wavelengths": 1.78, "electronic_permittivity": 3.17, "refractive_index_at_589_nm": 1.84, "refractive_index_at_589_nm_by_polarisation": {"nearly perpendicular to the bc plane": 1.61, "at 48° from b": 1.77, "at 39° from c": 2.11}, "birefringence_at_long_wavelengths": 0.409, "birefringence_at_589_nm": 0.5, "abbe_number": 17, "onset_of_direct_absorption_at_1_per_μm_eV": 4.0, "onset_above_band_gap_eV": 0.04, "onset_of_direct_absorption_at_10_per_μm_eV": 4.03, "direct_absorption_at_589_nm_per_μm": 0, "efficiency_of_an_ideal_solar_cell_0.5_μm_thick_by_direct_absorption_percent": 0.0}, "structure": {"cell": {"a": 7.776, "b": 7.864, "c": 11.927, "alpha": 81.09, "beta": 77.59, "gamma": 61.87}, "sites": [["C", "2i", 0.0243, 0.4111, 0.1373], ["C", "2i", 0.2106, 0.398, 0.1622], ["C", "2i", 0.2094, 0.5029, 0.2557], ["C", "2i", 0.2114, 0.4925, 0.3676], ["C", "2i", 0.2234, 0.5926, 0.142], ["C", "2i", 0.2248, 0.6337, 0.4266], ["C", "2i", 0.2365, 0.5992, 0.5441], ["C", "2i", 0.2282, 0.8026, 0.3701], ["C", "2i", 0.2548, 0.7268, 0.6034], ["C", "2i", 0.2473, 0.9307, 0.4281], ["C", "2i", 0.2614, 0.8904, 0.5443], ["C", "2i", 0.2639, 0.9318, 0.9329], ["C", "2i", 0.3214, 0.3961, 0.8421], ["C", "2i", 0.3923, 0.2123, 0.1347], ["H", "2i", 0.0923, 0.7145, 0.1159], ["H", "2i", 0.148, 0.8921, 0.9317], ["H", "2i", 0.2035, 0.3701, 0.4207], ["H", "2i", 0.2319, 0.4704, 0.5893], ["H", "2i", 0.2147, 0.8364, 0.2798], ["H", "2i", 0.2649, 0.6999, 0.6941], ["H", "2i", 0.2512, 0.0595, 0.383], ["H", "2i", 0.2544, 0.0507, 0.8701], ["H", "2i", 0.2581, 0.9712, 1.0177], ["H", "2i", 0.323, 0.5256, 0.8624], ["H", "2i", 0.3449, 0.2916, 0.9159], ["H", "2i", 0.3632, 0.5856, 0.0968], ["H", "2i", 0.4332, 0.3296, 0.7688], ["O", "2i", 0.0178, 0.3093, 0.0736], ["O", "2i", 0.1349, 0.4432, 0.81], ["O", "2i", 0.3938, 0.056, 0.1483], ["O", "2i", 0.4469, 0.7605, 0.9029], ["Br", "2i", 0.288, 0.0637, 0.6255]], "relaxed_in": "r²SCAN+rVV10", "starting_structure": "a measured one from the Crystallography Open Database"}, "ground_state": {"method": "r²SCAN+rVV10", "program": "dft", "energy_above_hull_meV_per_atom": 273, "magnetic_order": "none"}, "notes_on_the_results": {"notes": ["Every transition is moved up by 0.72 eV, which makes the least direct gap 4.00 eV, as in HSE06. The band gap in HSE06 is 3.96 eV, and without phonons nothing is absorbed between the two.", "The transition across r²SCAN+rVV10's least direct gap, at the zone-boundary point k = (0.5, 0.5, 0.5), is forbidden or nearly so: its Kane energy 2|p|²/m is under 0.01 eV. The first transition at that point whose mean Kane energy is 1 eV or more lies 0.13 eV higher. But absorption is strong just above that gap, so the transition across the least direct gap doesn't describe the edge.", "Some polarisation reaches 1 per μm at 4.00 eV, and at 4.14 eV all of them do, a spread of 0.14 eV. The first polarisation lies at 35° from c and the last at 29° from a, 88° apart.", "Up to 11 eV, the mean ε₂, smoothed by 0.1 eV, has 5 peaks, of which the lowest in energy and the most prominent are 5.9 at 4.2 eV, 2.5 at 5.1 eV, 2.0 at 6.1 eV and 3.9 at 7.5 eV.", "The remaining notes are on the crystal's structure and ground state.", "Its volume ends 7% smaller than in the measured structure from which it began. The calculation leaves out thermal and zero-point expansion."]}, "run_times": {"this_property": ["HSE06 single point with band energies (64 atoms, 12 k-points, bands at 8 k-points): 18 s on 32 vCPUs (AMD EPYC).", "r²SCAN+rVV10 single point with independent-particle optics (64 atoms, 32 k-points, 253 bands, k·p interpolation between the k-points): 56 s on 16 vCPUs (Intel Xeon).", "r²SCAN+rVV10 single point with independent-particle optics (64 atoms, 32 k-points, 1 k-point for the optics, 89 empty bands): 49 s on 16 vCPUs (Intel Xeon).", "Together these used 38 vCPU-minutes."]}}